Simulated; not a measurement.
{"material": "amorphous SiO₂/largely crystalline HfO₂ with an oxide layer of 50% Dy and 50% Sn", "family": "dipole layers between amorphous silica and largely crystalline hafnia", "design": {"dopant": "Sn", "codopant": "Dy", "share": 50}, "added_cations_1e14_per_cm2": {"Dy": 3.63, "Sn": 3.63}, "method": "Learned potentials made this structure. NEP89 quenched the two films, and PET-MAD relaxed them, and then, with every mass set to 25 u, melted the middle of the stack at 5000 K, held it at 3200 K for 4.5 ps, cooled it to 1400 K in 9 ps and then to 100 K, and relaxed it. r²SCAN in our DFT code at 500 eV (PAW, Γ point, dipole correction) then relaxed it for up to 12 steps, towards 0.12 eV/Å. Atoms tagged 0 stayed where the potentials put them, and those tagged 2 moved as one body. The undoped stacks' and crystalline oxides' values were calculated beforehand in our DFT code, with the same PAW files. A threshold shift is the vacuum step of a blank, which is the same stack with a layer of HfO₂, less this stack's. The learned potential is poor for open 4f shells, so it melted Y in place of Dy, and only the DFT relaxation tells the two apart. There Dy is trivalent, with its 4f electrons held in the core, so their levels are left out of the gap.", "check_against_measurements": "This method missed its check: for six elements, differences between mean shifts were 0.32 V off, where 0.25 was allowed and predicting no change gives 0.44. That supports a large change's direction, and not its size. The other quantities are unchecked. Measured with Dy alone, in other stacks: about −0.25 V from a 1 nm cap, of which an unknown share reached the interface (Van Elshocht et al., Journal of Vacuum Science and Technology B 27, 209, 2009). No measured shift was compared for Sn.", "limits": "There is no silicon channel, gate metal or fixed charge, and the layer was put at the interface by hand. The potentials have no explicit long-range electrostatics. PET-MAD's energies favour large dipoles more than r²SCAN's do, so it probably exaggerates differences between layers. The slab's free faces can set its gap. The melt's height is fixed by an assumed volume for each oxide, which the added thickness mostly repeats.", "note": "This is one small glass. Its step scatters from glass to glass by 0.6 to 1.2 V, depending on the layer, so only the mean of many is a prediction. A state's shares are as our DFT code divides it among the atoms, and another division would give other shares.", "caution": "Some of these results are doubtful; see the notes after them.", "zero_of_the_shifts": "The blank only adds HfO₂ to HfO₂, which should shift nothing, yet its vacuum step lies 0.26 ± 0.05 V from that of the stack with no layer, for an unknown cause. So the zero of these shifts is unsure by about that much, and those from the blank were mostly more negative than the measured ones. This layer's mean shift is negative from the blank and positive from the stack with no layer, so the calculation doesn't show which way it moves a threshold.", "threshold_shift_of_all_cells_V": {"mean": -0.231, "standard_error": 0.069, "cells": 121, "mean_from_the_stack_with_no_layer": 0.03}, "r2SCAN": {"vacuum_step_hafnia_less_silica_eV": -1.445, "slab_gap_eV": 3.842, "highest_filled_state_shares": {"O": 0.95, "Si": 0.0, "Hf": 0.04, "Sn": 0.01, "Dy": 0.0}, "lowest_empty_state_shares": {"O": 0.59, "Si": 0.03, "Hf": 0.11, "Sn": 0.26, "Dy": 0.02}, "threshold_shift_V": 0.017, "largest_force_left_eV_per_angstrom": 0.104, "dopants": {"Dy": {"effective_coordination_number": 5.23, "oxygen_bond_angstrom": 2.244, "share_of_its_oxygens_on_Si": 0.6, "share_of_its_oxygens_on_Hf": 0.35}, "Sn": {"effective_coordination_number": 5.46, "oxygen_bond_angstrom": 2.051, "share_of_its_oxygens_on_Si": 0.25, "share_of_its_oxygens_on_Hf": 0.7}}, "Si_O_Si_bridges": 41, "oxygens_on_one_Si": 14, "O_O_bonds": 0}, "structure_from_the_learned_potentials": {"cell_angstrom": [10.5, 10.5, 29.0], "elements": "O Si Si Si O O O Si O O O Si Si O Si O Si Si Si O Si O O Si O O O Si Si O O O O O Si O O Si O O Si O O O O Si O O Si O O O O Si O Si O O O Si Si O O Si O O O O O O O O O O O O O O O Hf O O O Hf O O O Hf O O Hf O Hf O O O O Hf O O O Hf O O Hf O O Hf Hf Hf O O O Hf O Hf O O O O O Hf Hf Hf Hf O O O Hf Hf O O Hf O O O Hf Hf Hf O Hf O O O Sn O O O Dy Dy O O O O O Dy O Sn O Sn O O Dy Sn O O", "tags": "0011110000011011100100011010011000111010011111001101010011111000110111101221211111121212122121112112222112212112212122121212211112221222112122211111111111111111111111", "positions_angstrom": [[3.377, 3.662, 5.756], [4.443, 4.417, 6.74], [6.839, 6.165, 8.941], [2.877, 10.481, 11.905], [10.225, 6.736, 14.24], [8.472, 7.96, 12.389], [4.053, 10.207, 8.205], [3.452, 9.07, 7.202], [10.32, 10.194, 5.57], [0.429, 7.787, 6.853], [9.6, 4.135, 7.068], [5.97, 5.767, 13.582], [4.734, 0.491, 9.547], [0.727, 4.237, 5.113], [5.019, 2.775, 14.174], [5.364, 2.04, 9.314], [1.499, 8.011, 11.036], [1.226, 7.245, 8.202], [0.24, 4.218, 8.186], [3.911, 2.497, 12.987], [5.361, 7.169, 6.685], [0.87, 9.965, 8.025], [9.397, 2.346, 5.079], [7.419, 0.653, 14.382], [0.821, 1.398, 9.785], [4.699, 8.564, 6.298], [2.259, 6.67, 11.564], [9.644, 3.925, 5.481], [10.428, 0.563, 8.7], [9.663, 5.738, 11.639], [9.19, 10.456, 9.526], [4.219, 6.012, 6.618], [7.773, 5.666, 7.712], [6.551, 6.678, 5.693], [0.417, 2.672, 10.673], [4.219, 3.968, 10.89], [10.274, 3.738, 9.626], [0.819, 9.331, 6.525], [1.533, 0.674, 12.431], [2.749, 7.837, 8.04], [1.814, 3.294, 5.959], [6.162, 6.656, 14.89], [9.913, 2.624, 11.916], [3.674, 9.992, 13.251], [3.403, 4.075, 18.039], [3.201, 3.596, 12.06], [6.019, 4.172, 6.348], [0.948, 5.666, 8.298], [8.263, 6.461, 11.641], [5.942, 10.092, 10.086], [9.992, 1.498, 7.447], [0.422, 8.462, 12.149], [1.41, 1.772, 5.549], [5.025, 3.623, 9.527], [2.364, 9.515, 6.074], [7.235, 5.285, 6.203], [3.29, 9.57, 18.303], [1.724, 3.386, 11.408], [0.716, 7.762, 9.657], [3.164, 6.441, 12.908], [9.891, 8.028, 13.297], [4.112, 3.984, 8.265], [5.928, 7.349, 8.212], [10.37, 1.303, 5.865], [6.197, 4.783, 9.534], [2.734, 4.825, 13.126], [1.483, 3.366, 7.557], [7.626, 6.913, 10.181], [3.694, 0.839, 10.77], [4.753, 6.388, 12.673], [5.71, 4.206, 13.899], [8.346, 4.826, 5.086], [8.549, 1.528, 20.167], [3.303, 5.272, 22.103], [10.302, 0.021, 22.1], [1.548, 8.542, 16.324], [6.802, 7.8, 21.913], [4.922, 3.81, 20.093], [3.38, 6.67, 18.421], [3.115, 8.104, 19.752], [5.039, 9.068, 19.991], [8.619, 1.51, 15.13], [8.572, 9.225, 19.795], [10.303, 3.798, 23.489], [6.738, 9.357, 18.005], [8.551, 2.505, 23.86], [8.041, 0.365, 12.869], [1.552, 1.135, 22.383], [1.612, 1.35, 20.373], [5.052, 7.757, 23.869], [3.303, 3.797, 23.486], [4.69, 8.937, 16.083], [5.054, 1.134, 22.383], [3.838, 1.609, 18.086], [1.453, 6.749, 20.272], [6.902, 4.318, 18.63], [3.301, 2.546, 21.9], [3.126, 9.219, 14.99], [5.067, 1.274, 20.266], [1.556, 4.945, 23.92], [3.302, 0.019, 22.097], [8.552, 6.39, 22.4], [1.552, 2.504, 23.854], [8.704, 4.619, 16.295], [0.006, 2.567, 19.628], [8.553, 10.201, 23.917], [10.303, 5.274, 22.108], [6.758, 7.962, 19.735], [10.302, 9.054, 23.496], [2.668, 2.529, 16.67], [1.598, 3.836, 19.928], [5.053, 2.503, 23.855], [10.295, 2.55, 21.902], [8.431, 5.589, 17.969], [5.053, 4.944, 23.919], [10.196, 7.896, 19.818], [10.294, 7.801, 21.914], [8.55, 7.758, 23.875], [6.403, 6.759, 18.006], [6.801, 2.548, 21.9], [9.78, 4.375, 18.94], [8.552, 1.138, 22.386], [6.644, 2.685, 19.791], [5.055, 6.386, 22.397], [6.804, 3.797, 23.488], [9.908, 9.787, 17.353], [1.202, 9.146, 19.435], [9.322, 1.971, 17.863], [5.034, 0.048, 18.576], [3.303, 9.053, 23.492], [6.805, 5.273, 22.105], [1.554, 10.2, 23.914], [8.371, 0.232, 18.403], [5.052, 10.2, 23.915], [1.55, 7.758, 23.867], [8.554, 4.946, 23.921], [4.969, 5.326, 18.718], [3.209, 2.636, 19.786], [6.803, 9.052, 23.495], [1.233, 1.665, 18.028], [1.553, 6.387, 22.397], [6.804, 0.02, 22.1], [3.3, 7.798, 21.912], [8.427, 6.647, 20.073], [1.466, 10.196, 17.658], [9.923, 9.242, 14.387], [0.22, 2.943, 14.444], [7.182, 9.786, 15.186], [10.21, 1.024, 13.438], [0.288, 4.615, 13.057], [2.754, 7.41, 14.1], [8.324, 7.388, 16.543], [2.329, 0.522, 15.905], [4.176, 2.915, 15.515], [10.301, 6.899, 17.977], [1.471, 5.331, 18.376], [6.081, 1.57, 14.236], [6.51, 8.164, 16.159], [6.662, 1.37, 18.258], [9.753, 2.982, 16.195], [2.587, 9.164, 10.965], [1.097, 3.872, 16.698], [7.794, 9.776, 10.93], [10.12, 8.074, 16.122], [7.221, 5.683, 12.562], [5.196, 6.544, 20.301]]}, "structure_after_r2SCAN": {"cell_angstrom": [10.5, 10.5, 29.0], "elements": "O Si Si Si O O O Si O O O Si Si O Si O Si Si Si O Si O O Si O O O Si Si O O O O O Si O O Si O O Si O O O O Si O O Si O O O O Si O Si O O O Si Si O O Si O O O O O O O O O O O O O O O Hf O O O Hf O O O Hf O O Hf O Hf O O O O Hf O O O Hf O O Hf O O Hf Hf Hf O O O Hf O Hf O O O O O Hf Hf Hf Hf O O O Hf Hf O O Hf O O O Hf Hf Hf O Hf O O O Sn O O O Dy Dy O O O O O Dy O Sn O Sn O O Dy Sn O O", "tags": "0011110000011011100100011010011000111010011111001101010011111000110111101221211111121212122121112112222112212112212122121212211112221222112122211111111111111111111111", "positions_angstrom": [[3.377, 3.662, 5.756], [4.443, 4.417, 6.74], [6.814, 6.138, 8.928], [2.885, 10.35, 11.893], [10.209, 6.574, 14.16], [8.409, 7.77, 12.393], [4.053, 10.207, 8.205], [3.452, 9.07, 7.202], [10.32, 10.194, 5.57], [0.429, 7.787, 6.853], [9.6, 4.135, 7.068], [5.794, 5.618, 13.464], [4.755, 0.452, 9.534], [0.727, 4.237, 5.113], [4.94, 2.586, 14.042], [5.333, 2.02, 9.335], [1.437, 7.926, 11.036], [1.226, 7.245, 8.202], [0.24, 4.218, 8.186], [3.8, 2.351, 12.88], [5.361, 7.169, 6.685], [0.87, 9.965, 8.025], [9.397, 2.346, 5.079], [7.321, 0.428, 14.18], [0.835, 1.398, 9.754], [4.699, 8.564, 6.298], [2.068, 6.524, 11.576], [9.644, 3.925, 5.481], [10.428, 0.563, 8.7], [9.56, 5.532, 11.651], [9.206, 10.43, 9.526], [4.219, 6.012, 6.618], [7.773, 5.666, 7.712], [6.551, 6.678, 5.693], [0.344, 2.635, 10.636], [4.138, 3.926, 10.863], [10.228, 3.718, 9.602], [0.819, 9.331, 6.525], [1.521, 0.542, 12.34], [2.749, 7.837, 8.04], [1.814, 3.294, 5.959], [5.848, 6.529, 14.772], [9.836, 2.506, 11.863], [3.635, 9.879, 13.275], [3.157, 3.808, 17.801], [3.12, 3.51, 12.016], [6.019, 4.172, 6.348], [0.948, 5.666, 8.298], [8.188, 6.3, 11.635], [5.984, 10.051, 10.004], [9.992, 1.498, 7.447], [0.324, 8.416, 12.103], [1.41, 1.772, 5.549], [5.001, 3.6, 9.53], [2.364, 9.515, 6.074], [7.235, 5.285, 6.203], [2.962, 9.387, 18.192], [1.631, 3.34, 11.401], [0.674, 7.761, 9.639], [3.045, 6.306, 12.866], [9.83, 7.879, 13.246], [4.112, 3.984, 8.265], [5.928, 7.349, 8.212], [10.37, 1.303, 5.865], [6.173, 4.765, 9.543], [2.651, 4.694, 13.137], [1.483, 3.366, 7.557], [7.613, 6.862, 10.177], [3.718, 0.69, 10.769], [4.611, 6.236, 12.511], [5.558, 4.061, 13.808], [8.346, 4.826, 5.086], [8.272, 1.243, 19.962], [3.031, 4.948, 21.858], [10.029, -0.303, 21.855], [1.382, 8.361, 16.221], [6.529, 7.475, 21.668], [4.65, 3.51, 19.837], [3.148, 6.422, 18.203], [2.838, 7.839, 19.531], [4.797, 8.753, 19.666], [8.521, 1.243, 14.962], [8.331, 8.931, 19.641], [10.03, 3.474, 23.244], [6.612, 9.062, 17.815], [8.278, 2.18, 23.615], [7.992, 0.126, 12.698], [1.28, 0.811, 22.138], [1.328, 1.031, 20.112], [4.779, 7.433, 23.624], [3.031, 3.473, 23.241], [4.569, 8.966, 16.169], [4.782, 0.81, 22.138], [3.618, 1.335, 17.799], [1.196, 6.464, 20.046], [6.662, 4.029, 18.407], [3.028, 2.222, 21.654], [2.997, 9.088, 14.97], [4.792, 0.958, 19.998], [1.284, 4.62, 23.675], [3.03, -0.305, 21.852], [8.28, 6.066, 22.155], [1.279, 2.18, 23.609], [8.495, 4.304, 16.063], [-0.247, 2.337, 19.438], [8.28, 9.877, 23.672], [10.031, 4.95, 21.862], [6.52, 7.664, 19.518], [10.029, 8.73, 23.25], [2.466, 2.337, 16.404], [1.371, 3.555, 19.728], [4.78, 2.179, 23.61], [10.022, 2.225, 21.657], [8.186, 5.299, 17.723], [4.78, 4.619, 23.674], [9.935, 7.603, 19.609], [10.021, 7.477, 21.669], [8.277, 7.434, 23.63], [6.183, 6.488, 17.763], [6.529, 2.223, 21.655], [9.559, 4.123, 18.704], [8.279, 0.813, 22.14], [6.347, 2.373, 19.55], [4.782, 6.062, 22.152], [6.531, 3.472, 23.243], [9.685, 9.544, 17.212], [0.912, 8.866, 19.242], [9.109, 1.695, 17.696], [4.792, -0.285, 18.209], [3.03, 8.728, 23.247], [6.532, 4.948, 21.86], [1.281, 9.875, 23.669], [8.144, -0.032, 18.258], [4.779, 9.875, 23.67], [1.277, 7.434, 23.622], [8.282, 4.621, 23.676], [4.738, 5.04, 18.48], [2.954, 2.301, 19.521], [6.53, 8.728, 23.25], [1.031, 1.534, 17.792], [1.28, 6.063, 22.152], [6.531, -0.305, 21.855], [3.028, 7.473, 21.667], [8.178, 6.333, 19.82], [1.197, 10.034, 17.522], [9.805, 9.07, 14.342], [0.175, 2.62, 14.346], [6.978, 9.565, 14.953], [10.148, 0.791, 13.277], [0.217, 4.422, 13.083], [2.708, 7.279, 14.073], [8.142, 7.116, 16.291], [2.068, 0.322, 15.717], [4.106, 2.622, 15.392], [10.082, 6.615, 17.755], [1.264, 5.065, 18.183], [6.041, 1.422, 13.995], [6.351, 7.988, 16.011], [6.43, 1.068, 18.014], [9.603, 2.698, 16.045], [2.621, 8.98, 11.02], [0.891, 3.717, 16.459], [7.803, 9.528, 10.788], [9.972, 7.83, 16.018], [7.082, 5.554, 12.5], [4.972, 6.224, 20.066]]}, "notes_on_the_results": {"known_limit": "Where our DFT code holds a lanthanide's 4f shell in the core, it uses pslibrary's PAW files with an added f projector. That projector was set by agreement with VASP, so a repeat in VASP isn't wholly independent. "}, "run_times": ["melt and quench of 2 cells with the learned potential PET-MAD, 64 runs (166 atoms): 2,540 to 7,335 s each on 4 vCPUs (AMD EPYC, Intel Xeon).", "r²SCAN relaxation in our DFT code, 127 runs (166 atoms): 110 to 2,167 s each on 16 vCPUs (AMD EPYC, Intel Xeon).", "HSE06 single point in our DFT code, 3 runs (166 atoms): 571 to 743 s each on 16 vCPUs (AMD EPYC)."]}